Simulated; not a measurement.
{"formula": "CaAl2O4", "space_group": "Pnma", "property": "lattice thermal conductivity", "of": {"temperature_K": 600}, "method": {"name": "the phonons' Boltzmann equation with three-phonon, four-phonon and isotope scattering, and wave-like tunnelling between branches, on forces from r²SCAN", "program": "The DFT code, phono3py 4.13 and FourPhonon 1.3, with our own scripts for the force constants", "known_error": "In our test of r²SCAN near 300 K on 44 crystals that are bonded in three dimensions, it lay typically 13% above single crystals' measured values and 50% above polycrystals', and one in ten was off by a factor of 2."}, "notes": ["The conductivity is a mean over directions, for the perfect lattice as it is at 0 K, whether or not that survives to this temperature.", "The force constants were fitted to the forces in 50 randomly displaced supercells, with Born charges found by perturbation theory with r²SCAN.", "The strongest bonds set the cubic forces' share, which says little of a loosely held atom.", "The carriers' medians are weighted by the heat that each mode carries, and that of the free path needn't be the product of the other two. These medians follow whichever modes still carry the heat, so more scattering can raise them.", "The carriers' speed along a direction is only its part that way, and the figures that name no direction are of the mean.", "Branches are counted from the lowest at each wavevector.", "The phonons' mesh has 195 wavevectors, and a listed mode's share of the heat is that of all its equivalent wavevectors together. The modes nearest Γ also stand for the longer waves that the mesh misses, so their shares, and those of the lowest frequencies, depend on the mesh.", "Tunnelling between branches is in the conductivity, and is left out of the shares of the heat and of the medians.", "The grains' walls are taken to scatter every phonon. The values by axis within one grain have the bulk crystal's tunnelling.", "An element's sites are numbered in the order in which the structure lists them.", "Wavevectors q are in the reciprocal axes of the conventional cell.", "The remaining notes are on the crystal's structure and ground state.", "The measured crystal that matches it was made under high pressure, and may be only metastable at normal pressure.", "A real form can lie above another if it is made at high pressure or temperature. DFT can also misrank two forms, as r²SCAN puts rutile above anatase, and hcp Co above bcc.", "The gap in r²SCAN is typically 20 to 30% too narrow, by our tests."], "caution": "The crystal's structure or ground state is in some doubt; see the notes after the results.", "values": {"conductivity_W_per_m_K": 6.9, "conductivity_by_axis_W_per_m_K": {"a": 5.3, "b": 10, "c": 4.9}, "isotopically_pure_conductivity_W_per_m_K": 7.0, "conductivity_in_100_nm_grains_W_per_m_K": 6.1, "conductivity_by_axis_within_one_100_nm_grain_W_per_m_K": {"a": 4.5, "b": 9.6, "c": 4.3}, "frequency_below_which_heat_is_carried_in_100_nm_grains_cm-1": {"50%": 186, "90%": 389}, "percent_of_heat_by_the_lowest_three_branches_in_100_nm_grains": 37, "lattice_thermal_diffusivity_mm2_per_s": 1.7, "isochoric_heat_capacity_MJ_per_m3_K": 3.98, "heat_carriers": {"median_free_path_nm": 6.7, "median_speed_km_per_s": 4.8, "median_lifetime_ps": 1.4, "percent_of_heat_capacity_that_carries_half_the_heat": 1.7}, "heat_carriers_along_the_best_direction": {"median_speed_km_per_s": 3.3, "median_lifetime_ps": 1.1, "percent_of_heat_capacity_that_carries_half_the_heat": 3.3}, "heat_carriers_along_the_worst_direction": {"median_speed_km_per_s": 4.3, "median_lifetime_ps": 2.3, "percent_of_heat_capacity_that_carries_half_the_heat": 0.28}, "frequency_below_which_heat_is_carried_cm-1": {"50%": 160, "90%": 369}, "percent_of_heat_by_frequency_cm-1": {"0 to 50": 4, "50 to 100": 22, "100 to 150": 18, "150 to 200": 14, "200 to 250": 8, "250 to 300": 11, "300 to 350": 10, "350 to 400": 4, "400 to 450": 3, "450 to 500": 2, "over 500": 4}, "percent_of_heat_by_branch": {"1": 14, "2": 17, "3": 12, "4": 4, "5": 7, "6": 2, "7 to 84": 45}, "modes_that_carry_the_most_heat": [{"branch": 3, "at": "q = (0, 1/13, 0)", "equivalent_wavevectors": 2, "frequency_cm-1": 94, "speed_km_per_s": 10, "lifetime_ps": 5.5, "percent_of_heat": 2.9}, {"branch": 3, "at": "q = (1/5, 1/13, 0)", "equivalent_wavevectors": 4, "frequency_cm-1": 112, "speed_km_per_s": 9.5, "lifetime_ps": 3.2, "percent_of_heat": 2.4}, {"branch": 3, "at": "q = (0, 0, 1/3)", "equivalent_wavevectors": 2, "frequency_cm-1": 103, "speed_km_per_s": 8.4, "lifetime_ps": 4.6, "percent_of_heat": 2.2}, {"branch": 3, "at": "q = (1/5, 0, 0)", "equivalent_wavevectors": 2, "frequency_cm-1": 72, "speed_km_per_s": 9.4, "lifetime_ps": 6.1, "percent_of_heat": 2.1}, {"branch": 2, "at": "q = (1/5, 0, 0)", "equivalent_wavevectors": 2, "frequency_cm-1": 45, "speed_km_per_s": 5.9, "lifetime_ps": 15, "percent_of_heat": 2.0}, {"branch": 5, "at": "q = (1/5, 1/13, 1/3)", "equivalent_wavevectors": 8, "frequency_cm-1": 152, "speed_km_per_s": 8.2, "lifetime_ps": 1.8, "percent_of_heat": 2.0}, {"branch": 2, "at": "q = (1/5, 1/13, 1/3)", "equivalent_wavevectors": 8, "frequency_cm-1": 98, "speed_km_per_s": 6.0, "lifetime_ps": 3.3, "percent_of_heat": 2.0}, {"branch": 2, "at": "q = (0, 0, 1/3)", "equivalent_wavevectors": 2, "frequency_cm-1": 63, "speed_km_per_s": 5.7, "lifetime_ps": 8.0, "percent_of_heat": 1.7}], "heat_capacity_weighted_anharmonic_linewidth_percent_of_frequency": 2.4, "cubic_forces_at_classical_thermal_displacements_percent_of_harmonic": 16, "four_phonon_percent_of_heat_carrying_phonons_scattering": 7, "tunnelling_percent_of_conductivity": 17}, "structure": {"cell": {"a": 8.907, "b": 2.867, "c": 10.314}, "sites": [["Ca", "4c", 0.2421, 0.25, 0.1559], ["Al", "4c", 0.0617, 0.25, 0.3891], ["Al", "4c", 0.0814, 0.25, 0.8973], ["O", "4c", 0.0774, 0.25, 0.5719], ["O", "4c", 0.2968, 0.25, 0.8466], ["O", "4c", 0.3857, 0.25, 0.5196], ["O", "4c", 0.4738, 0.25, 0.2845]], "relaxed_in": "r²SCAN", "starting_structure": "a measured one from the Crystallography Open Database"}, "ground_state": {"method": "r²SCAN", "program": "dft", "energy_above_hull_meV_per_atom": 32, "magnetic_order": "none"}, "notes_on_the_results": {"notes": ["The conductivity would be 7% higher without four-phonon scattering, and 1% lower in the relaxation-time approximation.", "Our own correction for the longest sound waves, which phono3py's mesh samples poorly, gives 10% of the conductivity.", "Tunnelling isn't calculated again for the mean values without four-phonon scattering, with one isotope of each element and in grains, but is held at 1.2 W/(m K).", "By the fitted force constants, the lowest optical mode at Γ is 148 cm⁻¹, moving the atoms mostly along b, with 48% of its kinetic energy on Ca, 29% on Al (27% on Al1) and 24% on O (16% on O1); and the lowest mode of the waves that double the cell, at q = (0, 0, 1/2), is 92 cm⁻¹, moving the atoms mostly along b, with 36% of its kinetic energy on O (10% on O1), 33% on Al (18% on Al1 and 14% on Al2) and 31% on Ca.", "A separate calculation of its harmonic spectrum, by frozen waves, found no imaginary mode at its own wavevectors.", "The remaining notes are on the crystal's structure and ground state.", "The crystal lies 32 meV per atom above another structure of this formula, one from the Materials Project in space group P2_1/m."]}, "run_times": {"this_property": ["Drawing of randomly displaced supercells: 2 s on 4 vCPUs (Intel Xeon).", "r²SCAN single point, 54 runs: from 7 s (84 atoms, 2×2×2 k-mesh) to 34 s (140 atoms, 2×2×2 k-mesh) on 16 vCPUs (AMD EPYC), summing to 14 min.", "r²SCAN DFPT permittivity and Born charges with their ground state (28 atoms, 40 k-points, further k-points of its own for the field's response): 14 s on 16 vCPUs (AMD EPYC).", "phono3py and FourPhonon, phonon Boltzmann transport with three-phonon scattering and randomly sampled four-phonon processes, after a fit of force constants to given forces (28 atoms, 195 three-phonon q-points): 9.5 min on 16 vCPUs (AMD EPYC).", "Together these used 6.4 vCPU-hours."]}}